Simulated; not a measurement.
{"title": "an adsorbed NbOF taking F from the terrace, and leaving as NbOF₂, on Nb(110) with 9 F on the cell's terrace", "sort": "a metal adatom's uptake of a ligand, and its desorption", "process": "chemical etching, by neutral molecules or atoms in a vacuum, with no ions, light or solvent", "equation": "*NbOF + *F → NbOF₂(g)", "notation": "A star marks an atom or group that is bound to the metal, and (g) one molecule in the gas. The adatom is written with every ligand that touches it, whether or not that also touches the terrace.", "surface": "Nb(110), with one Nb adatom as *NbOF, and 9 further F on the terrace in each cell (7.3 per nm²). A learned potential relaxed 240 arrangements, and DFT 3 of the lowest that have just those ligands on the adatom, a further F near it and a whole terrace. The lowest that kept those ligands and the terrace in DFT began the search for paths. But the energies count from a form that r²SCAN+rVV10 puts about 0.07 eV lower. It came from a later check, which compared the minima that DFT had already met with any new ones that a learned potential proposed and DFT relaxed, with the further F at any distance. Another may be lower still.", "series": [{"series": "A metal's adatom takes a ligand from the terrace and desorbs (the element that it takes: F; the atoms of that element that it already has: 1; its other ligands, which are O atoms: 1; the atoms of that element on the cell's terrace: 9)", "what_changes": "the metal and its face", "here": "Nb on Nb(110)"}, {"series": "A metal's adatom takes a ligand from the terrace and desorbs (the metal and its face: Nb on Nb(110); the element that it takes: F; its other ligands, which are O atoms: 1; the atoms of that element on the cell's terrace: 9)", "what_changes": "the atoms of that element that it already has", "here": 1}, {"series": "A metal's adatom takes a ligand from the terrace and desorbs (the metal and its face: Nb on Nb(110); the element that it takes: F; the atoms of that element that it already has: 1; its other ligands, which are O atoms: 1)", "what_changes": "the atoms of that element on the cell's terrace", "here": 9}], "method": {"slab": "The slab was cut from the bulk crystal, with 4 atomic layers. The lowest 2 are held at the bulk's places. For this record DFT relaxed all but the 32 held atoms of the slab's 76 (Nb₆₅OF₁₀), in a periodic cell of 11.41 by 11.41 Å at 109° (1.23 nm²) that is 22.5 Å high.", "dft": "Plane-wave PAW DFT, with a cutoff of 570 eV (around which the plane waves fade out), a 3×3 mesh of k-points centred on Γ, Gaussian smearing of 0.2 eV and a dipole correction. Each gas is one molecule in a box, at the same cutoff. Structures were converged on r²SCAN+rVV10's own forces, to 0.03 eV/Å unless a doubt says otherwise, by our optimiser, in which a learned potential only chooses the next point. Each energy is then a single point with a search for lower electronic states, magnetic ones included. The values in rev-vdW-DF2 and RPBE are such single points on r²SCAN+rVV10's structures, and not those methods' own minima or saddles. RPBE has no dispersion term, so can put a state that dispersion binds, as it does a large adsorbed molecule, far too high.", "search": "Paths were searched with the potential PET-MAD (PET-MAD-S 1.6, learned from r²SCAN without spin), with D3(BJ) added. From 2 choices of reacting atoms it relaxed 381 poses with the bonds half made, tried to climb from 8 of them to saddles, and drove the bonds from 40 other starts, and found 48 paths, repeats included. The choices were of these sorts: with F pulled along the terrace; with F pulled off the terrace. 2 of the lowest paths were then tried in DFT. The record gives the lowest, preferring those without side reactions. Each saddle has a negative curvature in DFT, and was followed down on both sides. A lower path, or another reaction altogether, may exist. Beside those counts, a second search from 46 new starts, with another learned potential, offered DFT two further paths. A further search with the first potential set a terrace's F down all around the group, and pulled it in from 7 places where it came to rest. The path that is given came from this last search, and the count of DFT's tries is of its paths alone.", "zero_point_terms": "They are harmonic, from the vibrations of 8 atoms at and around the reacting bonds, with all the others held.", "warnings": "The optimiser's points go through the program's interface for dynamics, which can warn of a trajectory's energy whenever the search jumps to an unrelated structure. A real change of electronic state at a given structure shows against its single point, and is then listed as a doubt."}, "known_errors": ["This sort of step hasn't been checked against measurements. In a related check of 14 measured bonds of H, O, Cl and I atoms to metals, r²SCAN+rVV10 overbound by a mean 12% (28% in the four with a halogen), where RPBE erred by 5%.", "In 25 such steps whose site and path were searched again, from other seeds and harder, the barrier moved by a mean 0.09 eV (16%). It fell by 0.1 to 0.2 eV in four, and rose by 0.1 to 0.5 eV in six. ", "Energies are electronic ones, extrapolated to no smearing, with no zero-point, thermal or entropy terms and no spin–orbit coupling. They hold for this slab and coverage, and the slab's size wasn't varied for this case.", "The adatom stands for one that a step edge, an ion or earlier etching has supplied, and the cost of making it isn't included. Real metals often etch through a thicker reacted layer, or as dimers and trimers, which weren't calculated.", "The taken atom's way to the path's start may be the harder part. "], "doubts": ["The leaving molecule has an open shell, for which semilocal DFT without spin–orbit coupling is less sure. That bears only on the energies to the gas.", "Some of these results are doubtful; see the notes after them."], "reacting_bonds": {"mechanism_searched": "The adatom binds one more F, which may also stay bound to the terrace. The path ends at the adsorbed NbOF₂, if that has a minimum, and the desorption is then given only as an energy.", "bonds_to_form": ["Nb65–F68"]}, "outcome": "One saddle was found on the path. The step's largest rise is from the surface before the step to the products apart. The barrier counts from before a move of 5.1 Å to the path's start, whose own saddle wasn't located. At the path's end the new ligand is on 1 terrace atom. ", "values": [{"quantity": "barrier"}, {"quantity": "reverse barrier"}, {"quantity": "largest rise", "definition": "Each method's own largest rise from one state to a later one, between the reactants and the products, among the states that it calculated. In r²SCAN+rVV10 it's from the surface before the step to the products apart.", "eV": {"r²SCAN+rVV10": 4.4, "rev-vdW-DF2": 3.85, "RPBE": 2.45}, "agreement": "The slab's 2 methods with dispersion span 0.55 eV, or 13% of r²SCAN+rVV10's value.", "zero_point_term_to_add_eV": {"r²SCAN+rVV10": -0.03}}, {"quantity": "reaction energy", "definition": "The energy of the products apart less that of the surface before the step. It's negative where the step releases energy. The surface after is the lowest of 5 relaxed forms.", "eV": {"r²SCAN+rVV10": 4.4, "rev-vdW-DF2": 3.85, "RPBE": 2.33}, "agreement": "The slab's 2 methods with dispersion agree on the sign, and span 0.55 eV, or 13% of r²SCAN+rVV10's value. RPBE, without dispersion, has the same sign as r²SCAN+rVV10.", "zero_point_term_to_add_eV": {"r²SCAN+rVV10": -0.03}}, {"quantity": "reaction energy before anything leaves"}, {"quantity": "desorption energy of what leaves", "definition": "The energy of the products apart less that of the path's end. It includes the surface's relaxation afterwards, and no barrier to it was searched for. The path's end may not be the adsorbed product's lowest form.", "eV": {"r²SCAN+rVV10": 3.96, "rev-vdW-DF2": 3.59, "RPBE": 2.45}, "agreement": "The slab's 2 methods with dispersion agree on the sign, and span 0.37 eV, or 9% of r²SCAN+rVV10's value. RPBE, without dispersion, has the same sign as r²SCAN+rVV10.", "zero_point_term_to_add_eV": {"r²SCAN+rVV10": -0.03}}, {"quantity": "reaction energy to the lowest adsorbed product found"}, {"quantity": "desorption energy from the lowest adsorbed product found", "definition": "The energy of the products apart less that of this adsorbed product. No barrier to it was searched for. r²SCAN+rVV10 chose that product, and in RPBE the path's end is lower.", "eV": {"r²SCAN+rVV10": 4.17, "rev-vdW-DF2": 3.75, "RPBE": 2.37}, "agreement": "The slab's 2 methods with dispersion agree on the sign, and span 0.42 eV, or 10% of r²SCAN+rVV10's value. RPBE, without dispersion, has the same sign as r²SCAN+rVV10."}], "notes": ["In the surface after the step the other adsorbed F atoms are in the lowest arrangement that was relaxed for this record, so the energies to the gas include their rearranging.", "rev-vdW-DF2's values are less sure, since the program warned of the saddle and the path's end (density in vacuum).", "RPBE's values are less sure, since the program warned of the saddle (density in vacuum)."], "states": {"about": "All of these are r²SCAN+rVV10's, unless a key names another method. An atom's number is its place in the cell, and a bonded neighbour is any atom within about 1.3 times the sum of the covalent radii, which at a saddle can be a mere contact. Energies count from the surface before the step, with any arriving gas far away. An imaginary wavenumber is from DFT's curvature along a direction that the optimiser's model gave, so its size is a lower limit. Atoms' moments are Hirshfeld's. Where a molecule has no bound empty level, its LUMO is a state of its box. A d band's centre is taken from 10 eV below the Fermi level to 5 eV above. The dipole is the whole cell's, and is positive where its positive end is on top.", "in_order": [{"state": "the surface before the step", "is": "a minimum", "energy_eV": 0.0, "lengths_Å": {"Nb65–F68": 4.38}, "bonded_neighbours_Å": {"Nb65": "O66 2.02, F67 2.04, Nb61 2.53, Nb49 2.57, Nb50 3.15, Nb64 3.22", "F68": "Nb56 2.19, Nb53 2.23, Nb52 2.27"}, "bader_charges_e": {"Nb65": 0.87, "F68": -0.77}, "work_function_eV": 4.38, "d_band_centres_from_the_fermi_level_eV": {"Nb65": 0.38}, "dipole_e_Å": 0.23}, {"state": "the path's start", "is": "a minimum", "energy_eV": 0.09, "lengths_Å": {"Nb65–F68": 3.7}, "other_bonds_since_the_reactants": "Nb51–F68, Nb52–F75, Nb53–F72, Nb53–F73, Nb56–F76, Nb59–F71, Nb59–F74, Nb60–F69 and 5 more formed, and Nb50–F67, Nb50–F74, Nb51–F70, Nb52–O66, Nb52–F68, Nb53–F68, Nb55–F75, Nb56–F68 and 6 more parted"}, {"state": "the saddle", "is": "a saddle", "energy_eV": 0.67, "lengths_Å": {"Nb65–F68": 2.1}, "imaginary_wavenumber_per_cm": 93, "bonded_neighbours_Å": {"Nb65": "F67 1.90, F68 2.10, O66 1.96, Nb50 2.76, Nb61 2.83, Nb49 2.95, Nb62 3.19", "F68": "Nb65 2.10, Nb62 2.13"}, "bader_charges_e": {"Nb65": 1.44, "F68": -0.77}, "moments_muB": {"cell": 0.34, "Nb65": 0.41, "F68": 0.02}, "work_function_eV": 4.9, "dipole_e_Å": -0.12, "other_bonds_since_the_reactants": "Nb52–F75, Nb53–F72, Nb53–F73, Nb56–F76, Nb59–F71, Nb59–F74, Nb60–F69, Nb61–O66 and 3 more formed, and Nb50–F67, Nb50–F74, Nb51–F70, Nb52–O66, Nb52–F68, Nb53–F68, Nb55–F75, Nb56–F68 and 6 more parted"}, {"state": "the path's end", "is": "a minimum", "energy_eV": 0.44, "lengths_Å": {"Nb65–F68": 2.0}, "bonded_neighbours_Å": {"Nb65": "F67 1.88, F68 2.00, O66 1.89, Nb50 2.61, Nb49 3.12, Nb62 3.16, Nb61 3.25", "F68": "Nb65 2.00, Nb62 2.20"}, "bader_charges_e": {"Nb65": 1.65, "F68": -0.75}, "work_function_eV": 4.61, "dipole_e_Å": 0.08, "other_bonds_since_the_reactants": "Nb52–F75, Nb53–F72, Nb53–F73, Nb56–F76, Nb59–F71, Nb59–F74, Nb60–F69, Nb61–O66 and 3 more formed, and Nb49–Nb65, Nb50–F67, Nb50–F74, Nb51–F70, Nb52–O66, Nb52–F68, Nb53–F68, Nb55–F75 and 9 more parted"}, {"state": "the surface after the step", "is": "a minimum", "work_function_eV": 4.49, "dipole_e_Å": 0.15}, {"state": "the leaving gas", "is": "a molecule of NbOF₂", "lengths_Å": {"Nb65–F68": 1.88}, "bonded_neighbours_Å": {"Nb65": "O66 1.69, F67 1.88, F68 1.88", "F68": "Nb65 1.88"}, "bader_charges_e": {"Nb65": 2.25, "F68": -0.67}, "moments_muB": {"molecule": 1.0, "Nb65": 0.98}, "homo_lumo_gap_eV": {"r²SCAN+rVV10": 2.18}}]}, "structures": {"about": "Positions in Å of the reacting groups and the atoms that hold them, with the vacuum along +z. The minima and saddles are r²SCAN+rVV10's. The slab is periodic in its plane, so two bonded atoms may be printed a cell apart.", "the path's start": "Nb49 3.83 5.31 12.87; Nb50 2.96 8.03 12.82; Nb51 1.97 10.72 13.01; Nb61 0.85 5.35 12.80; Nb62 0.12 7.99 12.98; Nb63 -0.91 10.72 12.99; Nb64 1.86 2.77 13.06; Nb65 2.18 6.57 14.95; O66 2.33 4.70 14.29; F67 1.91 7.70 16.44; F68 0.45 9.79 14.37", "the saddle": "Nb49 3.79 5.33 12.87; Nb50 2.94 8.05 12.89; Nb51 2.01 10.77 12.93; Nb61 0.82 5.34 12.79; Nb62 0.08 7.94 13.06; Nb63 -0.86 10.70 12.97; Nb64 1.87 2.75 13.03; Nb65 2.14 6.49 15.02; O66 2.29 4.68 14.28; F67 2.62 6.90 16.81; F68 0.99 8.24 14.96", "the path's end": "Nb49 3.77 5.42 12.96; Nb50 2.94 8.15 12.73; Nb51 1.95 10.76 12.95; Nb61 0.95 5.28 12.95; Nb62 0.11 7.99 13.07; Nb63 -0.83 10.64 12.96; Nb64 1.82 2.65 12.95; Nb65 2.40 7.23 15.11; O66 2.36 5.41 14.62; F67 3.60 7.92 16.39; F68 0.44 7.62 15.22"}, "notes_on_the_results": {"doubts": ["By the path's start, Nb53–F72, Nb53–F73, Nb56–F76 and Nb59–F74 formed, and Nb59–F73, Nb59–F76 and Nb60–F72 parted too. The equation doesn't show that, and the energies include it.", "By the saddle, Nb55–F75 parted too. The equation doesn't show that, and the energies include it.", "By the path's end, Nb60–F69 formed too. The equation doesn't show that, and the energies include it.", "The single point of the saddle has a force of 0.16 eV/Å, where the run that made its structure had 0.01. That run had no spin, and the single point has moments.", "The program warned of the electronic state or energy of the saddle (density in vacuum)."]}, "run_times": ["search for an adatom's site with the learned potential PET-MAD and D3(BJ), 2 runs (76 atoms): 556 to 648 s each on 16 vCPUs (AMD EPYC).", "r²SCAN+rVV10 relaxation, with the learned potential PET-MAD choosing the steps, 16 runs (72 to 76 atoms): 190 to 552 s each on 16 vCPUs (AMD EPYC, AMD EPYC 9755, Intel Xeon, Intel Xeon 6975P-C).", "r²SCAN+rVV10 single point, with a search for lower electronic states, 22 runs (72 to 76 atoms): 720 to 3,249 s each on 16 vCPUs (AMD EPYC, AMD EPYC 9755, Intel Xeon, Intel Xeon 6975P-C).", "r²SCAN+rVV10 relaxations of a molecule in the DFT code, from several shapes and spins (4 atoms): 511 s on 8 vCPUs (AMD EPYC).", "starts for a second search with the learned potential PET-MAD and D3(BJ), 2 runs (76 atoms): 117 to 237 s each on 8 vCPUs (AMD EPYC, Intel Xeon).", "searches for saddles and their ends with a learned potential, and not DFT, 2 runs (76 atoms): 14 to 18 s each on one shared H100.", "single points on a second search's paths with the learned potential PET-MAD and D3(BJ), 2 runs (76 atoms): 35 to 40 s each on 4 vCPUs (Intel Xeon).", "search for the step's paths with the learned potential PET-MAD and D3(BJ), 2 runs (76 atoms): 409 to 629 s each on 16 vCPUs (AMD EPYC).", "r²SCAN+rVV10 search for saddles and their ends in the DFT code, with the learned potential PET-MAD choosing the steps, 2 runs (76 atoms): 2,902 to 4,747 s each on 16 vCPUs (AMD EPYC, Intel Xeon).", "relaxations with the learned potential PET-MAD and D3(BJ) (72 atoms): 464 s on 8 vCPUs (AMD EPYC).", "r²SCAN+rVV10 relaxation of a molecule in the DFT code, with the learned potential PET-MAD choosing the steps, 2 runs (4 atoms): 92 to 127 s each on 8 vCPUs (AMD EPYC, Intel Xeon).", "r²SCAN+rVV10 single point of a molecule in the DFT code, with a search for lower electronic states, 2 runs (4 atoms): 60 to 64 s each on 8 vCPUs (AMD EPYC, Intel Xeon).", "rev-vdW-DF2 single point of a molecule in the DFT code, with a search for lower electronic states (4 atoms): 53 s on 8 vCPUs (AMD EPYC).", "RPBE single point of a molecule in the DFT code, with a search for lower electronic states (4 atoms): 31 s on 8 vCPUs (AMD EPYC).", "rev-vdW-DF2 single point, with a search for lower electronic states, 2 runs (76 atoms): 774 to 882 s each on 16 vCPUs (AMD EPYC 9755).", "RPBE single point, with a search for lower electronic states, 2 runs (76 atoms): 493 to 667 s each on 16 vCPUs (AMD EPYC 9755, Intel Xeon 6975P-C).", "rev-vdW-DF2 single points on 3 structures in the DFT code, with a search for lower electronic states (76 atoms): 1,789 s on 16 vCPUs (AMD EPYC 9755).", "RPBE single points on 3 structures in the DFT code, with a search for lower electronic states (76 atoms): 1,964 s on 16 vCPUs (AMD EPYC 9755).", "r²SCAN+rVV10 force constants by finite differences in the DFT code, 7 runs (72 to 76 atoms): 1,349 to 3,715 s each on 16 vCPUs (AMD EPYC, AMD EPYC 9755, Intel Xeon, Intel Xeon 6975P-C).", "r²SCAN+rVV10 force constants by finite differences in the DFT code (4 atoms): 291 s on 8 vCPUs (AMD EPYC).", "search for paths from an adatom's other sides with the learned potential PET-MAD and D3(BJ) (76 atoms): 1,498 s on 16 vCPUs (AMD EPYC).", "rev-vdW-DF2 single points on 3 structures in the DFT code, with a search for lower electronic states (76 atoms): 1,459 s on 32 vCPUs (AMD EPYC 9755).", "RPBE single points on 3 structures in the DFT code, with a search for lower electronic states (76 atoms): 951 s on 32 vCPUs (AMD EPYC 9755)."]}